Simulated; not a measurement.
{"formula": "Ag2CdGeTe2Se2", "space_group": "C2", "property": "dielectric response", "method": {"name": "r²SCAN perturbation theory for the field, and r²SCAN+rVV10 finite displacements for the vibrations, at 0 K", "program": "dft"}, "notes": ["In our tests on crystals that have gaps under 1.5 eV and no Pb or Bi, the electronic permittivity was up to 40% off.", "The indices and the reflectance, at normal incidence, hold well below the gap and above the vibrations, and the polarisability is by Clausius and Mossotti's relation. A single permittivity is a mean over directions, and the single index and the reflectance follow from the mean electronic permittivity. The principal indices are listed lowest first, and the birefringence is their spread.", "Tensors have x along a and y in the plane of a and b, and a Born tensor is that of the atom at its site's listed position, with a row for each direction of the field.", "The listed frequencies are harmonic, at Γ and transverse, with each degenerate set given once. Stability away from Γ wasn't calculated.", "The static permittivity is for a cell that keeps its shape, so it leaves out any part from a piezoelectric strain.", "The remaining notes are on the crystal's structure and ground state.", "The ground state's two gaps alone don't show whether spin–orbit coupling has inverted the bands.", "r²SCAN+rVV10 puts Cu's and Ag's filled d levels too high, so such a compound's gap is typically 0.6 to 1.1 eV too narrow, and can close.", "With spin–orbit coupling a gap in r²SCAN+rVV10 is usually too narrow, unless the bands are inverted, so it needn't be nearer the real one than the gap without."], "caution": "Some of these results are doubtful; see the notes after them.", "structure": {"cell": {"a": 13.625, "b": 6.096, "c": 6.067, "beta": 115.02}, "sites": [["Ag", "4c", 0.2481, 0, 0.2837], ["Cd", "2a", 0, 0.5347, 0], ["Ge", "2b", 0, 0.0522, 0.5], ["Te", "4c", 0.1307, 0.7986, 0.8459], ["Se", "4c", 0.114, 0.2608, 0.3693]], "relaxed_in": "r²SCAN+rVV10", "starting_structure": "a calculated one from the Open Quantum Materials Database"}, "values": {"static_permittivity": 13.3, "electronic_permittivity": 10.4, "ionic_permittivity": 2.93, "refractive_index": 3.23, "principal_refractive_indices": [3.13, 3.2, 3.342], "birefringence": 0.211, "reflectance_below_the_gap": 0.277, "electronic_polarisability_Å3_per_formula_unit": 41.3, "static_permittivity_tensor": [[12.7, 0, 0.2], [0, 13.9, 0], [0.2, 0, 13.4]], "electronic_permittivity_tensor": [[10.4, 0, 0.7], [0, 10.2, 0], [0.7, 0, 10.6]], "born_charges_e": [{"site": "Ag", "mean": 1.18, "tensor": [[1.15, 0.04, 0.14], [-0.19, 1.18, 0.12], [-0.08, -0.19, 1.2]]}, {"site": "Cd", "mean": 2.44, "tensor": [[1.99, 0, -0.45], [0, 2.82, 0], [-0.35, 0, 2.51]]}, {"site": "Ge", "mean": 2.6, "tensor": [[2.64, 0, -0.01], [0, 2.53, 0], [0.06, 0, 2.64]]}, {"site": "Te", "mean": -1.51, "tensor": [[-1.35, -0.38, -0.07], [-0.46, -1.41, 0.54], [0.1, 0.54, -1.76]]}, {"site": "Se", "mean": -2.19, "tensor": [[-2.11, -0.6, 0.15], [-0.72, -2.44, 0.72], [0.13, 0.62, -2.02]]}], "infrared_active_frequencies_cm-1": [25, 26, 35, 55, 57, 59, 106, 114, 120, 130, 133, 141, 147, 152, 163, 168, 171, 178, 219, 234, 260], "permittivity_that_each_adds": [0.07, 0.04, 0.12, 0.12, 0.07, 0.04, 0.11, 0.3, 0.47, 0.18, 0.02, 0.02, 0.09, 0.13, 0.08, 0.13, 0.18, 0.01, 0.27, 0.28, 0.23], "other_optical_frequencies_cm-1": [], "highest_polar_longitudinal_frequency_cm-1": 270}, "ground_state": {"method": "r²SCAN+rVV10", "program": "dft", "energy_above_hull_meV_per_atom": 34, "magnetic_order": "none"}, "notes_on_the_results": {"notes": ["The least direct gap is only 0.33 eV in r²SCAN, whose gaps are usually too narrow, so the electronic permittivity and the figures that follow from it may be too large. In our tests r²SCAN's ε∞ was 7% above measurement in GaAs, but 29% in Cu₂O, whose band edge has d states.", "Of the 2.93 that the ions add to the mean permittivity, 0.47 comes from the vibration at 120 cm⁻¹ (kinetic energy 38% Ag, 30% Cd and 15% Se), 0.30 from that at 114 cm⁻¹ (36% Ag, 29% Cd and 24% Te) and 0.28 from that at 234 cm⁻¹ (58% Ge and 37% Se). The lowest vibration that adds 0.1 or more is at 35 cm⁻¹ (62% Ag and 23% Se), and adds 0.12. The polar vibrations' mean frequency, weighted by what each adds and taken over inverse squares, is 91 cm⁻¹. That leaves out those under 26 cm⁻¹, which together add only 0.07.", "The lowest optical vibration's kinetic energy is 33% Ag, 28% Cd, 25% Te and 11% Se, and the highest one's 61% Ge and 37% Se.", "Spin–orbit coupling may invert the bands, and these values, which leave it out, could then be far off."], "on_the_method": {"known_error": "In our tests against measurements, in r²SCAN, electronic permittivities over 5, in transition metals' compounds, were typically 16% too high (12 crystals), and static ones under 20 in those compounds were 13% off (10, mostly measured at room temperature)."}}, "run_times": {"this_property": ["r²SCAN+rVV10 finite-difference Γ-point phonons with their ground state (8 atoms, 180 k-points): 2.5 min on 16 vCPUs (AMD EPYC).", "r²SCAN DFPT permittivity and Born charges with their ground state (8 atoms, 180 k-points, further k-points of its own for the field's response): 3.5 min on 16 vCPUs (AMD EPYC).", "Together these used 95 vCPU-minutes."]}}